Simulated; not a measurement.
{"fragment": "P", "formula": "P", "face": "RuAl(100)", "about": "Part of a network of reactions for the thermal atomic layer deposition of RuAl on itself. The slab was cut from the crystal at rev-vdW-DF2's lattice (a = 2.993 Å), and is 8.8 Å thick, with its lowest 57% of atoms held and Al outermost. In rev-vdW-DF2 it had the lowest surface energy of 8 endings of 5 low-index faces that aren't polar, each in its smallest cell, at chemical potentials midway between those of the film's equilibria with its two neighbouring solids. In rev-vdW-DF2's tests of this slab with Cl, CO and an adatom, a finer k-mesh than the energies' moved an energy of adsorption by up to 0.02 eV (0.9%), a wider cell (where the site was the same) by 0.02 eV (0.9%), and more held layers by 0.02 eV (1.2%), where the percentages are of those energies' mean size.", "method": "Plane-wave PAW DFT. rev-vdW-DF2 made the structures and vibrations, from starts that learned potentials proposed, and r²SCAN+rVV10, optB88-vdW and RPBE are single points on those structures. optB88-vdW is close kin to rev-vdW-DF2, so their agreement shows little, and RPBE has no dispersion, so it binds large fragments too weakly. A star marks what is adsorbed. Each fragment is alone in its cell on a clean face, where a film that grows is crowded and rough. Energies are electronic, with no zero-point energy unless they say so. The slab is Al48Ru36, with its lowest 48 atoms held, in a cell of 1.07 nm² by 22.5 Å, with a dipole correction. Its k-mesh is 2×2 shifted for structures and 3×3 for energies, which are extrapolated from a Gaussian smearing of 0.2 eV. Each energy had a search for lower electronic states. rev-vdW-DF2's also tested for a magnet, and the other methods have spin only where it found one. Free molecules and solids were relaxed in rev-vdW-DF2 too, in cells and meshes of their own, and each method has one cutoff for them and the slab. Atoms count as bonded within 1.22 times the sum of their covalent radii plus 0.1 Å, and hollows of different stacking aren't told apart. Wavenumbers are with the slab held still, so by the reduced mass the stretch of a bond to one of its atoms is too low, by up to about half where that atom is much the lighter.", "search": "The learned potential PET-MAD relaxed 32 starts, which were made by docking it at random sites. Another learned potential relaxed 48 more starts. DFT relaxed 1 of the proposed structures.", "known_errors": ["Against 9 binding energies of H, O and small molecules on Ru, Rh and Ir, derived from measurements, the mean absolute error was 0.33 eV (29% of the mean size) in rev-vdW-DF2, 0.49 (43%) in r²SCAN+rVV10, 0.33 (29%) in optB88-vdW and 0.29 (25%) in RPBE. In rev-vdW-DF2, all of them were too strong. RPBE's error is mostly that of NH₃ and two alkanes, which it binds too weakly or not at all. In rev-vdW-DF2, 7 differences between them of over 0.2 eV (0.61 on average) were 25% off, and 100% had the right sign. So rev-vdW-DF2 missed our pass mark (0.2 eV and 25%, with differences under 50% off and 85% right in sign). Trends between faces are barely tested. No measured case had a halogen, a precursor or a large ligand, or was on Mo or a compound.", "No measured case had B, Si, P, a bare cluster or a C–C scission, and the error in an energy of formation grows with each atom.", "A random 75 early fragments were searched again, about three times as hard and from another seed. In rev-vdW-DF2 that found a state over 0.1 eV lower (3% of a mean formation energy) in 6 of them, by at most 0.8 eV. The larger ones among them had had about 50 to 65 starts on PET-MAD, where later ones have 112."], "formation_energy_eV": {"reaction": "PH3(g) → P* + 1.5 H2(g)", "rev-vdW-DF2": -1.32, "r²SCAN+rVV10": -1.3, "optB88-vdW": -1.29, "RPBE": -1.11, "range": "0.21 eV, 17% of their mean size (0.03 eV without RPBE)", "signs": "agree"}, "in_rev-vdW-DF2": {"bonded": "P to 4 Al and 1 Ru", "bonds_to_the_slab_Å": {"P1–Al(s)": [2.49, 2.49, 2.49, 2.49], "P1–Ru(s)": [2.8]}, "bader_charge_e": -1.75, "work_function_eV": {"clean": 3.36, "with_it": 3.86}, "d_band_centre_of_the_bonded_atoms_when_clean_eV": -1.24, "largest_move_of_a_slab_atom_Å": 0.1, "wavenumbers_cm-1": "185 186 255", "structure_Å": "P1 0.00 0.00 1.44; Ru(s) 0.00 0.00 -1.36; Al(s) -2.03 -0.40 0.07; Al(s) -0.41 2.04 0.07; Al(s) 2.04 0.41 0.07; Al(s) 0.41 -2.03 0.07"}, "run_times": ["a search for a fragment's poses with the learned potential PET-MAD (85 atoms): 48 s on 16 vCPUs (AMD EPYC).", "relaxations with a learned potential, and not DFT (85 atoms): 10 s on one shared H100.", "rev-vdW-DF2 relaxation of a slab, 2 runs (84 to 85 atoms): 28 to 49 s each on 16 vCPUs (AMD EPYC).", "rev-vdW-DF2 single point on a slab, with a search for lower electronic states, 3 runs (84 to 85 atoms): 15 to 194 s each on 16 vCPUs (AMD EPYC).", "r²SCAN+rVV10 single point on a slab, with a search for lower electronic states, 2 runs (84 to 85 atoms): 132 to 263 s each on 16 vCPUs (AMD EPYC, Intel Xeon).", "optB88-vdW single point on a slab, with a search for lower electronic states, 2 runs (84 to 85 atoms): 25 to 35 s each on 16 vCPUs (AMD EPYC).", "RPBE single point on a slab, with a search for lower electronic states, 2 runs (84 to 85 atoms): 26 s each on 16 vCPUs (AMD EPYC).", "rev-vdW-DF2 force constants of an adsorbate by finite differences in the DFT code (85 atoms): 62 s on 16 vCPUs (AMD EPYC)."]}